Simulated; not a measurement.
{"formula": "Sc5Ni2As", "space_group": "I4/mcm", "property": "Bader charges", "method": {"name": "r²SCAN, with Bader's analysis of the density", "program": "our DFT code", "known_error": "In our tests on over 100 crystals, our DFT code's and VASP's mean charges of an element differed by 0.01 e in the median, and by about 0.3 e at most, in perchlorates, where our DFT code's match a calculation with all the electrons."}, "notes": ["A Bader charge is not an oxidation state: in a salt it's usually smaller, and in an alloy it also counts how the atoms share the space.", "Our own script averages the atoms' charges, and gives any maximum of the density on a bond between two like atoms of a non-metal or metalloid to those atoms.", "Electrons between the atoms, as in an electride, count as an atom's unless the density has a maximum there."], "values": {"mean_charges_e": {"Sc": 1.33, "Ni": -2.12, "As": -2.19}, "mean_basin_volumes_Å3": {"Sc": 13.0, "Ni": 24.9, "As": 32.0}, "electrons_outside_the_atoms_per_formula_unit": 0.21}, "structure": {"cell": {"a": 6.807, "c": 12.827}, "sites": [["Sc", "4c", 0, 0, 0], ["Sc", "16l", 0.1596, 0.6596, 0.1442], ["Ni", "8h", 0.3679, 0.8679, 0], ["As", "4a", 0, 0, 0.25]], "relaxed_in": "r²SCAN", "starting_structure": "a calculated one from the Alexandria database"}, "ground_state": {"method": "r²SCAN", "program": "our DFT code", "energy_above_hull_meV_per_atom": 16, "magnetic_order": "none"}, "notes_on_the_results": {"notes": ["The density has maxima away from the nuclei, whose 0.21 electrons per formula unit belong to no atom."]}, "run_times": {"this_property": ["Our DFT code, r²SCAN single point with Bader charges (16 atoms, 288 k-points): 98 s on 4 vCPUs (Intel Xeon)."]}}